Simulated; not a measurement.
{"formula": "Rb2BeO2", "space_group": "C2/m", "property": "relaxed structure and formation energy", "method": {"name": "r²SCAN", "program": "dft", "known_error": "On oxides and halides in our tests, it missed measured formation enthalpies by 0.07 eV per atom and volumes by 1% on average. Its competing phases and elements may have used any of our builds. Put on one zero, their energies agreed within 0.13 meV per atom in nine of ten, but about one magnetic run in fifty ended in another state."}, "notes": ["A learned potential took the relaxation's first steps, and DFT finished it. No distortion of lower symmetry was looked for, except any that an order of spins or orbitals brings, so the crystal may be unstable against one.", "The hull is built from a list of measured and predicted phases of these elements, in the same method. Most of those were relaxed by a learned potential and then loosely by DFT, which in a few left the potential's cell as it was.", "A label such as Rb1 counts that element's sites, in the structure's order.", "The formation energy is relative to bcc Rb, hcp Be and O₂ molecules.", "The gap in r²SCAN is typically 20 to 30% too narrow, by our tests."], "caution": "Some of these results are doubtful; see the notes after them.", "structure": {"cell": {"a": 11.849, "b": 5.505, "c": 8.414, "beta": 133.51}, "sites": [["Rb", "4i", 0.1226, 0, 0.4498], ["Rb", "4i", 0.279, 0, 0.1856], ["Be", "4i", 0.4705, 0, 0.8543], ["O", "4i", 0.3618, 0, 0.9046], ["O", "4i", 0.4227, 0, 0.6369]], "relaxed_in": "r²SCAN", "before_relaxation": {"source": "a calculated one from the Open Quantum Materials Database", "space_group": "C2/m", "cell": {"a": 11.889, "b": 5.493, "c": 8.446, "beta": 133.65}, "sites": [["Rb", "4i", 0.1228, 0, 0.4484], ["Rb", "4i", 0.2787, 0, 0.1848], ["Be", "4i", 0.4711, 0, 0.8546], ["O", "4i", 0.3606, 0, 0.9023], ["O", "4i", 0.4244, 0, 0.6381]]}}, "values": {"formation_energy_eV_per_atom": -1.946, "energy_above_hull_meV_per_atom": 13, "cohesive_energy_eV_per_atom": 4.14, "band_gap_eV": 2.69, "gap_is_direct": false, "least_direct_gap_eV": 2.78, "density_g_per_cm3": 3.54, "volume_Å3_per_atom": 19.9, "magnetic_order": "none", "dimensions_of_bonding": 3, "is_polar": false, "nearest_neighbours_Å": {"Be–O": 1.5, "Rb–O": 2.72}, "neighbours": {"Rb1": "4 O (1 at 2.72, 1 at 2.78 and 2 at 2.80 Å) [RbO₄, with angles of 61, 95, 101 and 158°]", "Rb2": "5 O at 2.73 to 3.12 Å", "Be": "3 O (1 at 1.50, 1 at 1.59 and 1 at 1.61 Å) [distorted BeO₃ trigonal plane]", "O1": "2 Be at 1.59 and 1.61 Å (79° apart) and 4 Rb (1 at 2.78, 2 at 3.03 and 1 at 3.12 Å)", "O2": "1 Be at 1.50 Å and 5 Rb at 2.72 to 2.90 Å"}, "shortest_distances_of_other_pairs_Å": {"Be–Be": 2.04, "Rb–Be": 3.04, "Rb–Rb": 3.54}, "lowest_mixture_of_other_formulas": [{"formula": "Rb4Be3O5", "space_group": "C2/c", "share_of_atoms": 0.6, "formation_energy_eV_per_atom": -2.156, "structure_is_by_analogy": true}, {"formula": "Rb4BeO3", "space_group": "P-1", "share_of_atoms": 0.4, "formation_energy_eV_per_atom": -1.643, "structure_is_by_analogy": true}], "energy_above_that_mixture_meV_per_atom": 5}, "notes_on_the_results": {"notes": ["In a separate calculation of its elastic constants at 0 K, a strain lowered the structure's energy, so it came out mechanically unstable. These values are for it undistorted.", "Through its 3 O, Be shares an edge with 1 Be. That count leaves out Rb.", "The crystal lies 13 meV per atom above another structure of this formula, one built by analogy with a form of K₂BeO₂, in space group P2_1/c. That structure has a formation energy of −1.959 eV per atom and 18.3 Å³ per atom, and is listed with 20 atoms in its primitive cell. On its own mesh of k-points, that structure's gap is 3.4 eV in r²SCAN.", "No moments survive from a start with parallel spins.", "The band gap is indirect, from the zone-boundary point k = (1, 0, −0.5) to Γ. The least direct gap lies at Γ. Here k is in the reciprocal axes of the conventional cell."]}, "run_times": {"relaxation_and_ground_state": ["The learned potential PET-MAD, first guess at the structure, which DFT may not use (10 atoms): 11 s on 4 vCPUs (Intel Xeon).", "r²SCAN single point, 2 runs (10 atoms): 9 s (45 k-points, spin-polarised) and 14 s (245 k-points) on 4 vCPUs (AMD EPYC).", "r²SCAN relaxation (10 atoms, 45 k-points, 7 steps): 10 s on 4 vCPUs (AMD EPYC).", "r²SCAN single point with band energies, 2 runs (10 atoms, 45 k-points): 8 s (bands at 10 k-points) and 13 s (bands at 79 k-points) on 4 vCPUs (AMD EPYC).", "Together these used 4.3 vCPU-minutes."]}}